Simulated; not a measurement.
{"formula": "CeTmS3", "space_group": "P2_1/m", "property": "relaxed structure and formation energy", "method": {"name": "r²SCAN", "program": "our DFT code", "known_error": "On compounds of trivalent lanthanides with 4f in the core in our tests, it missed measured volumes by 1.5% and five formation enthalpies by 0.1 eV per atom on average. Its competing phases and elements may have used any of our builds. Put on one zero, their energies agreed within 0.13 meV per atom in nine of ten, but about one magnetic run in fifty ended in another state."}, "notes": ["A learned potential took the relaxation's first steps, and DFT finished it. No distortion of lower symmetry was looked for, except any that an order of spins or orbitals brings, so the crystal may be unstable against one.", "The hull is built from a list of measured and predicted phases of these elements, in the same method. Most of those were relaxed by a learned potential and then loosely by DFT, which in a few left the potential's cell as it was.", "A label such as Ce1 counts that element's sites, in the structure's order.", "Tm is calculated as trivalent, with its 4f electrons held in the core, so their moment and levels are left out. Its PAW file is pslibrary's, regenerated with an added f projector that was set by agreement with VASP.", "Holding 4f in the core leaves false steps in formation energy from one lanthanide to the next. The energy above the hull mostly cancels these steps. r²SCAN leaves the 4f electron of trivalent Ce at the Fermi level, which can make an insulator a metal. A partly filled 4f shell has several states in r²SCAN, and a calculation can end in one that is up to 0.1 eV per atom above the lowest. A frozen 4f shell overstates the lanthanides' contraction.", "Beside the open 4f shell of trivalent Ce, Eu or Yb, the gap in r²SCAN usually opens at the 4f levels, and was 4 to 8 times too narrow in our tests on five oxides.", "r²SCAN can choose the wrong magnetic order, or give one to a crystal that really has none.", "The moment on Ce is the spin alone, without the orbital moment, which opposes the spin and is usually larger."], "caution": "Some of these results are doubtful; see the notes after them.", "values": {"formation_energy_eV_per_atom": -2.424, "energy_above_hull_meV_per_atom": 2, "band_gap_eV": 0.07, "gap_is_direct": false, "least_direct_gap_eV": 0.08, "density_g_per_cm3": 5.88, "volume_Å3_per_atom": 22.91, "magnetic_order_without_the_4f_moments_of_Tm": "ferromagnetic", "kind_of_order_is_decided_in_this_method": false, "net_moment_without_the_4f_moments_of_Tm_μB_per_formula_unit": 1.0, "dimensions_of_bonding": 3, "is_polar": false, "nearest_neighbours_Å": {"Tm–S": 2.6, "Ce–S": 2.83}, "neighbours": {"Ce1 and Ce2": "8 S at 2.83 to 3.35 Å", "Ce3": "8 S at 2.90 to 2.98 Å", "Ce4": "8 S (7 at 2.90 to 3.03 and 1 at 3.49 Å) [1 more S at 3.96 Å]", "Tm1 and Tm3": "6 S at 2.60 to 2.78 Å [TmS₆ octahedron, angles 84 to 100°]", "Tm2": "7 S at 2.69 to 2.93 Å", "Tm4": "7 S at 2.69 to 2.93 Å", "S1 and S3": "2 Tm at 2.60 to 2.64 Å and 2 Ce at 2.83 to 2.98 Å", "S2, S6, S9 and S10": "1 Tm at 2.66 to 2.93 Å and 4 Ce at 2.88 to 3.06 Å", "S4 and S8": "4 Tm at 2.69 to 2.93 Å and 1 Ce at 3.03 to 3.35 Å", "S5": "2 Tm at 2.60 Å (99° apart) and 3 Ce (1 at 2.90, 1 at 3.15 and 1 at 3.49 Å)", "S7": "3 Tm (1 at 2.69 and 2 at 2.77 Å) and 2 Ce at 2.97 Å", "S11": "3 Tm (2 at 2.72 and 1 at 2.90 Å) and 2 Ce at 2.93 Å", "S12": "2 Tm at 2.78 Å and 3 Ce (1 at 2.95 and 2 at 3.03 Å)"}, "shortest_distances_of_other_pairs_Å": {"Tm–Tm": 3.69, "Ce–Tm": 3.84, "Ce–Ce": 3.96}, "lowest_mixture_of_other_formulas": [{"formula": "CeTm3S6", "space_group": "P2_1/m", "share_of_atoms": 0.667, "formation_energy_eV_per_atom": -2.429, "structure_is_from": "the Materials Project"}, {"formula": "Ce2S3", "space_group": "Pnma", "share_of_atoms": 0.333, "formation_energy_eV_per_atom": -2.422, "structure_is_from": "the Materials Project"}], "energy_above_that_mixture_meV_per_atom": 2}, "measured": ["Measured on CeTmS3 (Pnma): band gap 1.3 eV (diffuse reflectance).", "Measured: density 5.8 g/cm³ (CeTmS3 type, X-ray).", "Measured: density 5.69 g/cm³ (CeTmS3 type, directly measured density).", "Measured on CeTmS3 (Pnma): optical gap 1.3 eV (roughly, at an unstated temperature, by diffuse reflectance).", "Measured on CeTmS3 (Pnma): volume 22.97 Å³/atom (193 K, diffraction)."], "structure": {"cell": {"a": 11, "b": 3.956, "c": 21.474, "beta": 101.3}, "sites": [["Ce", "2e", 0.0903, 0.25, 0.364], ["Ce", "2e", 0.2002, 0.25, 0.0371], ["Ce", "2e", 0.3089, 0.25, 0.2335], ["Ce", "2e", 0.6975, 0.25, 0.2661], ["Tm", "2e", 0.0295, 0.25, 0.8507], ["Tm", "2e", 0.1804, 0.25, 0.5461], ["Tm", "2e", 0.4464, 0.25, 0.9168], ["Tm", "2e", 0.522, 0.25, 0.5871], ["S", "2e", 0.0366, 0.25, 0.2294], ["S", "2e", 0.1254, 0.25, 0.6628], ["S", "2e", 0.2539, 0.25, 0.8246], ["S", "2e", 0.3648, 0.25, 0.4647], ["S", "2e", 0.4549, 0.25, 0.1346], ["S", "2e", 0.4935, 0.25, 0.7199], ["S", "2e", 0.6427, 0.25, 0.0137], ["S", "2e", 0.6576, 0.25, 0.4017], ["S", "2e", 0.7473, 0.25, 0.6728], ["S", "2e", 0.795, 0.25, 0.8648], ["S", "2e", 0.9139, 0.25, 0.536], ["S", "2e", 0.9422, 0.25, 0.0568]], "relaxed_in": "r²SCAN", "before_relaxation": {"source": "a calculated one from the Materials Project", "space_group": "P2_1/m", "cell": {"a": 10.998, "b": 3.939, "c": 21.468, "beta": 101.36}, "sites": [["Ce", "2e", 0.0913, 0.25, 0.364], ["Ce", "2e", 0.1998, 0.25, 0.0374], ["Ce", "2e", 0.3093, 0.25, 0.2331], ["Ce", "2e", 0.6975, 0.25, 0.2667], ["Tm", "2e", 0.0299, 0.25, 0.8506], ["Tm", "2e", 0.1799, 0.25, 0.5463], ["Tm", "2e", 0.4463, 0.25, 0.9171], ["Tm", "2e", 0.5227, 0.25, 0.5876], ["S", "2e", 0.0355, 0.25, 0.2301], ["S", "2e", 0.1251, 0.25, 0.6628], ["S", "2e", 0.2545, 0.25, 0.8242], ["S", "2e", 0.3646, 0.25, 0.4646], ["S", "2e", 0.4539, 0.25, 0.1342], ["S", "2e", 0.4926, 0.25, 0.7201], ["S", "2e", 0.6432, 0.25, 0.0137], ["S", "2e", 0.6579, 0.25, 0.4012], ["S", "2e", 0.7471, 0.25, 0.6728], ["S", "2e", 0.7957, 0.25, 0.8643], ["S", "2e", 0.9133, 0.25, 0.536], ["S", "2e", 0.9425, 0.25, 0.0569]]}}, "notes_on_the_results": {"notes": ["Through its 8 S, each Ce shares faces with 3 to 5 Ce and 0 to 1 Tm, edges with 0 to 2 Ce and 4 to 6 Tm, and corners with 3 to 6 Ce and 2 to 5 Tm. Through its 6 to 7 S, each Tm shares faces with 0 to 1 Ce and 0 to 1 Tm, edges with 4 to 6 Ce and 2 to 4 Tm, and corners with 1 to 6 Ce and 1 to 4 Tm.", "The formation energy is relative to fcc Ce, hcp Tm (taken without spin, though weak 5d moments would lower that metal by about 25 meV per atom in r²SCAN with 4f frozen) and orthorhombic S₈.", "Another structure of this formula, one built by analogy in space group Cmcm, lies 4 meV per atom below the crystal, which counts as a tie, and its volume is about 2% larger.", "The relaxed crystal is itself among the listed phases, one from the Materials Project, and the Materials Project or the COD lists a sample in its space group.", "The magnetic order is undecided, since the lowest states are too close to rank with confidence.", "A distortion to a lower symmetry shifts atoms by up to 0.03 Å, which is averaged out in the structure that is given. Before that averaging, Ce3 has 8 S at 2.90 to 2.98 Å.", "The band gap is indirect, from the zone-boundary point k = (0.5, 0, −0.5) to Γ. Both edges of the gap belong to the majority spin. The least direct gap within one spin lies at Γ. Here k is in the reciprocal axes of the conventional cell."]}, "run_times": {"relaxation_and_ground_state": ["The learned potential PET-OMat, first guess at the structure, which DFT may not use (40 atoms): 13 s on 4 vCPUs (AMD EPYC).", "Our DFT code, r²SCAN single point, 29 runs (spin-polarised): from 4.8 min to 2.3 h (both of those: 40 atoms, 60 k-points, light settings) on 16 vCPUs, summing to 24 h.", "Our DFT code, r²SCAN single point, 11 runs (spin-polarised): from 14 min (40 atoms, 64 k-points, light settings) to 3.5 h (80 atoms, 30 k-points, light settings) on 32 vCPUs, summing to 18 h.", "Our DFT code, r²SCAN relaxation, with its SCF unconverged, 6 runs (spin-polarised): from 9.0 min (40 atoms, 60 k-points) to 4.4 h (80 atoms, 24 k-points) on 16 vCPUs, summing to 13 h.", "Our DFT code, r²SCAN relaxation, 3 runs (spin-polarised): from 78 min (40 atoms, 60 k-points, 10 steps) to 4.9 h (80 atoms, 24 k-points, 6 steps) on 32 vCPUs, summing to 7.5 h.", "Our DFT code, r²SCAN single point, 23 runs: from 26 s (40 atoms, 60 k-points, light settings) to 9.9 min (80 atoms, 32 k-points, spin-polarised, light settings) on 16 vCPUs, summing to 1.8 h.", "Our DFT code, r²SCAN single point, 2 runs (80 atoms, 72 k-points, spin-polarised): 27 to 30 min each on 32 vCPUs (Intel Xeon).", "Our DFT code, r²SCAN single point, with its SCF unconverged, 11 runs (spin-polarised): from 8.7 min (40 atoms, 60 k-points, light settings) to 41 min (80 atoms, 30 k-points, light settings) on 16 vCPUs (AMD EPYC), summing to 4.3 h.", "Our DFT code, r²SCAN relaxation, 2 runs (80 atoms, 24 k-points, spin-polarised): 11 min (5 steps) and 21 min (9 steps) on 16 vCPUs (Intel Xeon).", "Our DFT code, r²SCAN relaxation (80 atoms, 72 k-points, spin-polarised, 5 steps): 12 min on 32 vCPUs (AMD EPYC).", "Our DFT code, r²SCAN single point, out of memory, 2 runs (80 atoms, spin-polarised): 2 s (60 k-points) and 3 s (72 k-points) on 32 vCPUs (Intel Xeon).", "Our DFT code, r²SCAN relaxation, out of memory, 2 runs (80 atoms, 24 k-points, spin-polarised): 2 to 3 s each on 32 vCPUs (AMD EPYC).", "Our DFT code, r²SCAN single point with band energies, 2 runs (40 atoms, 108 k-points, spin-polarised): 7.7 min (bands at 34 k-points) and 12 min (bands at 182 k-points) on 16 vCPUs (Intel Xeon).", "Together these used 1555 vCPU-hours."]}}